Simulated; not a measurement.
{"formula": "SrBi2IrO6", "space_group": "P2_1/c", "property": "effective masses", "method": {"name": "r²SCAN without spin–orbit coupling or phonons, as the bare bands' conductivity masses, averaged over each edge's carriers at 300 K", "program": "The DFT code and BoltzTraP2 26.3.1"}, "notes": ["A carrier's mass is the harmonic mean over directions.", "The distance to the next band is the least at one k-point, among the states within 0.1 eV of the edge.", "Spin–orbit coupling on its heavy atoms can change the masses markedly.", "The moments are held in their order, which a real crystal may have lost at 300 K. Another order, even of nearly the same energy, can halve or double a heavy mass.", "The remaining notes are on the crystal's structure and ground state.", "The magnetic orders were compared without spin–orbit coupling, which is strong on Ir, and can change which is lowest.", "r²SCAN can choose the wrong magnetic order, or give one to a crystal that really has none."], "caution": "Some of these results are doubtful; see the notes after them.", "values": {"electron_mass_mₑ": 7.8, "electron_masses_by_direction_mₑ": {"along b": 3.9, "at 10° from c": 11, "at 10° from the normal to the bc plane": 27}, "electron_density_of_states_mass_mₑ": 9.7, "effective_density_of_conduction_states_at_300_K_per_cm3": 7.6e+20, "distance_to_the_next_conduction_band_of_its_spin_eV": 0.0, "hole_mass_mₑ": 2.7, "hole_masses_by_direction_mₑ": {"at 11° from c": 1.8, "along b": 2.3, "at 11° from the normal to the bc plane": 9.2}, "hole_density_of_states_mass_mₑ": 3.5, "effective_density_of_valence_states_at_300_K_per_cm3": 1.7e+20, "distance_to_the_next_valence_band_of_its_spin_eV": 0.09}, "structure": {"cell": {"a": 5.643, "b": 6.397, "c": 9.87, "beta": 123.76}, "sites": [["Sr", "2a", 0, 0, 0], ["Bi", "4e", 0.2244, 0.0568, 0.7179], ["Ir", "2d", 0.5, 0, 0.5], ["O", "4e", 0.1673, 0.0954, 0.2843], ["O", "4e", 0.1916, 0.6494, 0.0125], ["O", "4e", 0.4109, 0.2315, 0.6014]], "relaxed_in": "r²SCAN", "starting_structure": "a calculated one from the Alexandria database"}, "ground_state": {"method": "r²SCAN", "program": "dft", "energy_above_hull_meV_per_atom": 65, "magnetic_order": "antiferromagnetic"}, "notes_on_the_results": {"notes": ["The gap of these bands, 0.36 eV, is well under HSE06's, 1.36, but HSE06 can overstate the gaps of such compounds, so either may be the nearer.", "The real crystal may be a metal, without these band edges.", "The magnetic cell is twice as large as the crystal's primitive cell. That folds the bands, so the next band can be the same one, brought from another wavevector.", "The remaining notes are on the crystal's structure and ground state.", "The ground state's band edges weren't searched for again with spin–orbit coupling, so its gap with that may be too wide.", "Without a U, the gap in r²SCAN of a compound with moments on an open d shell can be several times too narrow."], "on_the_method": {"known_error": "We have no test on magnets or on bands as narrow as its electrons', whose masses depend strongly on the functional, and whose real carriers often hop as small polarons."}}, "run_times": {"this_property": ["r²SCAN single point with band energies, 7 runs (40 atoms, 72 k-points, spin-polarised): from 48 s (bands at 2 k-points) to 4.0 min (bands at 320 k-points) on 16 vCPUs (AMD EPYC), summing to 15 min.", "BoltzTraP2, band interpolation and Boltzmann transport (40 atoms, 14 bands, 510 irreducible k-points): 18 s on 4 vCPUs (AMD EPYC).", "Together these used 4.1 vCPU-hours."]}}